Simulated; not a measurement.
{"formula": "Cd4Te3Se", "space_group": "R3m", "property": "spin–orbit splittings at the band edges", "method": {"name": "r²SCAN with spin–orbit coupling", "program": "dft", "known_error": "In our tests on 11 semiconductors with no atom heavier than tellurium, r²SCAN's split-off energies were typically 5% under the measured ones (in Carrier and Wei, arXiv:cond-mat/0403409), while its gaps are usually too narrow, and its spin splittings have had only one test against measurement (Sakano et al., arXiv:1205.3005)."}, "notes": ["The bands, and so the gap, were made self-consistent with spin–orbit coupling, with no atom moved.", "The remaining notes are on the crystal's structure and ground state.", "Without spin–orbit coupling, a narrow gap in r²SCAN+rVV10 of a compound of Sb, Te, Hg or Tl can be too wide as well as too narrow.", "With spin–orbit coupling a gap in r²SCAN+rVV10 is usually too narrow, so it needn't be nearer the real one than the gap without."], "values": {"r²SCAN_gap_without_the_coupling_eV": 0.82, "r²SCAN_gap_with_the_coupling_eV": 0.56, "valence_top_at": "Γ", "conduction_bottom_at": "Γ", "valence_spin_splitting_meV": 0, "valence_spin_splitting_coefficient_α_eV_Å": "under 0.05", "conduction_spin_splitting_meV": 0, "conduction_spin_splitting_coefficient_α_eV_Å": 0.29}, "structure": {"cell": {"a": 4.536, "c": 44.43}, "sites": [["Cd", "3a", 0, 0, 0], ["Cd", "3a", 0, 0, 0.2473], ["Cd", "3a", 0, 0, 0.4948], ["Cd", "3a", 0, 0, 0.7424], ["Te", "3a", 0, 0, 0.184], ["Te", "3a", 0, 0, 0.4315], ["Te", "3a", 0, 0, 0.9364], ["Se", "3a", 0, 0, 0.6829]], "relaxed_in": "r²SCAN+rVV10", "starting_structure": "a calculated one from the Alexandria database"}, "ground_state": {"method": "r²SCAN+rVV10", "program": "dft", "energy_above_hull_meV_per_atom": 14, "magnetic_order": "none"}, "notes_on_the_results": {"notes": ["Without the coupling, the valence edge at Γ has three levels within 192 meV. With it, the second pair of levels there lies 163 meV lower than the first, and the third 333 meV lower. The closest fit to one threefold level has a split-off energy of 205 meV, with the reverse of the coupling's sign in p orbitals. That doesn't count as a value, since without the coupling another level lies only 134 meV beyond them, and may be among those pairs.", "Without the coupling, the conduction edge isn't a threefold level that lies clear of the other bands, so it gets no split-off energy.", "Spins at the valence edge: the band's two branches lie within 1 meV of each other. Near Γ they have no splitting that is linear in k, or one with a coefficient under 0.05 eV Å.", "Spins at the conduction edge: the band's two branches lie within 1 meV of each other. Near Γ they part by 2αk, with a linear coefficient α of 0.29 eV Å across [0 0 1] and next to nothing along it. The spins circle round the point at right angles to k, in Rashba's pattern. Their component along any one axis makes up at most 50% of their squared length, with each direction of k weighted by its splitting squared. By the same measure, Rashba's pattern makes up 100%.", "The remaining notes are on the crystal's structure and ground state.", "Another structure of this formula, one from the Materials Project in space group Pmm2, lies 6 meV per atom below the crystal."]}, "run_times": {"this_property": ["r²SCAN single point, 2 runs (8 atoms): 11 s (49 k-points) and 16 s (128 k-points) on 4 vCPUs (AMD EPYC).", "r²SCAN single point with band energies, 2 runs (8 atoms, 100 k-points): 12 s (bands at 3 k-points) and 24 s (bands at 59 k-points) on 4 vCPUs (AMD EPYC).", "r²SCAN+SOC single point with band energies (8 atoms, 100 k-points, with a search for the band edges over many further k-points): 36 s on 16 vCPUs (AMD EPYC).", "Together these used 14 vCPU-minutes."]}}